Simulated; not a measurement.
{"formula": "La5SbSe4", "space_group": "Immm", "property": "optical response and colour of a metal", "method": {"name": "r²SCAN+rVV10", "program": "dft", "known_error": "In our tests on 21 metals, its reflectance near 633 nm missed the measured one by 4 percentage points in the median, but by 19 to 28 in copper, TiN and AuAl₂, and in an earlier test by 38 in VN."}, "notes": ["The spectrum is that of independent particles, without local fields or spin–orbit coupling. The free electrons' damping isn't calculated, but taken as 0.1 eV. The transitions between bands are smeared by 0.1 eV, and their lifetimes, which would smooth peaks and dips, are left out.", "A reflectance is a flat surface's at normal incidence, and the colour is that of its mirror reflection in daylight. They and ε are means over polarisations. The film is free-standing and has that mean ε, and the sunlight is AM1.5G. The sphere is far smaller than the wavelength, and a value for a range is a mean over photon energy. The dip is the lowest clear local minimum from 390 to 750 nm, and its place is only rough.", "r²SCAN+rVV10 misplaces the f levels of La, so the transitions from or to them are unreliable.", "The lowest plasmon is taken as the first energy at which ε₁ rises through zero with an ε₂ under 2, or under 5 if that zero is sharp. The strongest peak of energy loss can lie far higher. Over 8 eV ε₁ often grazes zero, so the plasmon can be many eV wide, and another zero could have counted. Its energy hasn't been tested against measurement."], "values": {"unscreened_plasma_energy_of_free_electrons_eV": 4.46, "least_unscreened_plasma_energy_over_polarisations_eV": 3.85, "polarisation_of_plasmon_and_onset": "along b", "lowest_plasmon_eV": 11.23, "interband_onset_eV": null, "reflectance_percent": {"450 nm": 20, "550 nm": 23, "633 nm": 18, "650 nm": 17}, "permittivity_at_633_nm": {"ε1": 2.2, "ε2": 3.4}, "dip_in_reflectance": {"wavelength_nm": 670, "reflectance_percent": 17}, "interband_ε2": {"0.5 eV": 16, "0.75 eV": 5.0, "1 eV": 2.7, "1.25 eV": 1.8, "1.5 eV": 1.9, "2 eV": 3.3, "3 eV": 3.9, "5 eV": 7.0}, "colour_CIELAB": {"L*": 53, "a*": -7, "b*": 2, "C*": 7}, "sunlight_absorbed_by_an_opaque_piece_percent": 53, "daylight_through_a_10_nm_film_percent": 64, "width_of_hyperbolic_range_eV": 0.0, "absorption_of_a_small_sphere_in_water_um2_per_um3": {"400 to 700 nm": 18, "700 to 1350 nm": 25}, "mean_interband_ε2_from_800_to_2500_nm": 4.1}, "structure": {"cell": {"a": 4.369, "b": 6.185, "c": 21.802}, "sites": [["La", "2a", 0, 0, 0], ["La", "4i", 0, 0, 0.1997], ["La", "4i", 0, 0, 0.3944], ["Sb", "2d", 0.5, 0, 0.5], ["Se", "4j", 0.5, 0, 0.1007], ["Se", "4j", 0.5, 0, 0.297]], "relaxed_in": "r²SCAN+rVV10", "starting_structure": "a calculated one from the Alexandria database"}, "ground_state": {"method": "r²SCAN+rVV10", "program": "dft", "energy_above_hull_meV_per_atom": 11, "magnetic_order": "none"}, "notes_on_the_results": {"notes": ["The free electrons' plasma energy is 4.46 eV (4.6 along a, 4.9 along b and 3.8 along c). The plasmon is given for light polarised along b, where the crystal conducts best. That polarisation's ε₁ first rises through zero at 1.69 eV, but with an ε₂ of 2.5 that is too damped to count as a plasmon. With such a loss a zero counts only if its width is under a fifth of its energy, and this one's width is 0.37 eV. The lowest zero that is sharp, or has little loss, is the plasmon at 11.23 eV.", "Up to 8 eV, the mean ε₂ of the transitions between bands has local peaks of 8.9 at 5.7 eV and 7.5 at 7.4 eV. For light polarised along b, the ε₂ of the transitions between bands is already over 1 at 0.3 eV, the lowest energy that is looked at, so no onset is given. A clear window, in which it stays under 1 just above the plasmon, is looked for only where the plasmon lies under 5 eV.", "At 633 nm, depending on the polarisation, it reflects 21% along a, 17% along b and 15% along c, a contrast of 5 points by the unrounded values.", "Between 0.5 and 5 eV, a small sphere of it in water absorbs with its most prominent peak at 1.47 eV, where its cross-section for each volume is 63 μm² per μm³ and ε is −3.3 + 2.2i for the polarisation that absorbs most. The sphere's plasmon needs ε₁ near −3.5 and a small ε₂.", "From 6.52 eV to 6.86 eV, ε₁ is negative for one polarisation and positive for another, and that is the widest of several such stretches. But to count as hyperbolic it has to be larger in size than ε₂ in both, and no such range is 0.05 eV wide. Within that stretch it comes nearest at 6.77 eV, where ε is −0.21 + 6.6i along a, 0.29 + 6.4i along b and −0.28 + 5.9i along c."]}, "run_times": {"this_property": ["r²SCAN+rVV10 single point with independent-particle optics (10 atoms, 240 k-points, 140 empty bands, k·p interpolation between the k-points): 32 min on 16 vCPUs (AMD EPYC)."]}}